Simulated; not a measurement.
{"series": "Al0.67Sc0.33N with 3n Si on cation sites and n cation vacancies, in a cell of 48 formula units, stress-free", "what_changes": "the number n", "about": "These values are gathered from the members' own records, and the series may have further members that aren't given here. A pair of members is compared in the methods that have both. The methods disagree on it if two put it in opposite orders, each by more than any stated margin, and it's otherwise too close to tell if one is within that margin. Signs are counted likewise. A percentage is null where the mean size is within the margin. Agreement between methods doesn't show that they're right.", "quantities": [{"quantity": "the rock salt phase's energy over the wurtzite phase's, in meV per formula unit", "methods_and_checks": ["DFT, from structures that the learned potential PET-MAD proposed. Each semilocal functional has its own relaxations, and any other method is a single point on those of r²SCAN+rVV10. Rock salt's cations are always quasi-random. The nearest checks against measurements follow, for r²SCAN+rVV10. The dopant's share past which rock salt is lower than wurtzite, against where it first appears in films: 33% off on 4 values (mark 25%). This missed our marks. It's 49% against 35 to 40% in AlScN, 37% against 58% in ZnMgO, and 19% against 30% in AlCrN."], "members": [{"member": "n = 0 (Al32Sc16N48)", "r²SCAN+rVV10": 101.9, "r²SCAN": 147.4, "PBEsol": 26.4, "LDA": 3.3, "HSE06": 109.0}, {"member": "n = 1 (Al28Sc16Si3N48)", "r²SCAN+rVV10": 132.1, "r²SCAN": 177.5, "PBEsol": 52.7, "LDA": 28.8, "HSE06": 140.9}, {"member": "n = 2 (Al24Sc16Si6N48)", "r²SCAN+rVV10": 159.8, "r²SCAN": 204.3, "PBEsol": 80.6, "HSE06": 170.1}, {"member": "n = 3 (Al20Sc16Si9N48)", "note": "The wurtzite phase isn't kept in PBEsol and LDA.", "r²SCAN+rVV10": 163.4, "r²SCAN": 203.2, "HSE06": 176.9}]}, {"quantity": "the wurtzite phase's gap, in eV", "methods_and_checks": ["DFT, from structures that the learned potential PET-MAD proposed. Each semilocal functional has its own relaxations, and any other method is a single point on those of r²SCAN+rVV10. The gap counts a defect's level. The nearest checks against measurements follow. The HSE06 gap, against AlScN, AlBN, AlYN and ZnMgO films: 12% off on 13 values (mark 10%); the changes are 39% off; 7 of 8 go the right way. This missed our marks."], "members": [{"member": "n = 0 (Al32Sc16N48)", "r²SCAN+rVV10": 3.7, "r²SCAN": 3.75, "PBEsol": 3.19, "LDA": 3.14, "HSE06": 4.58}, {"member": "n = 1 (Al28Sc16Si3N48)", "r²SCAN+rVV10": 2.87, "r²SCAN": 2.9, "PBEsol": 2.47, "LDA": 2.43, "HSE06": 3.7}, {"member": "n = 2 (Al24Sc16Si6N48)", "r²SCAN+rVV10": 2.7, "r²SCAN": 2.73, "PBEsol": 2.33, "LDA": 2.31, "HSE06": 3.53}, {"member": "n = 3 (Al20Sc16Si9N48)", "note": "The wurtzite phase isn't kept in PBEsol and LDA.", "r²SCAN+rVV10": 2.4, "r²SCAN": 2.45, "HSE06": 3.22}], "agreement": {"margin": 0.03, "all methods": {"on_each_member's_sign": {"agree": 4, "disagree": 0}, "on_each_pair's_order": {"agree": 6, "disagree": 0}}, "r²SCAN against r²SCAN+rVV10": {"on_each_member's_sign": {"agree": 4, "disagree": 0}, "on_each_pair's_order": {"agree": 6, "disagree": 0}, "mean_difference": 0.04, "mean_absolute_difference_as_percent_of_the_mean_size": 1.4, "mean_absolute_difference_in_changes_between_members_as_percent_of_their_mean_size": 2.0}, "HSE06 against r²SCAN+rVV10": {"on_each_member's_sign": {"agree": 4, "disagree": 0}, "on_each_pair's_order": {"agree": 6, "disagree": 0}, "mean_difference": 0.84, "mean_absolute_difference_as_percent_of_the_mean_size": 28.8, "mean_absolute_difference_in_changes_between_members_as_percent_of_their_mean_size": 4.4}, "PBEsol against r²SCAN+rVV10": {"on_each_member's_sign": {"agree": 3, "disagree": 0}, "on_each_pair's_order": {"agree": 3, "disagree": 0}, "mean_difference": -0.427, "mean_absolute_difference_as_percent_of_the_mean_size": 13.8, "mean_absolute_difference_in_changes_between_members_as_percent_of_their_mean_size": 14.0}, "LDA against r²SCAN+rVV10": {"on_each_member's_sign": {"agree": 3, "disagree": 0}, "on_each_pair's_order": {"agree": 3, "disagree": 0}, "mean_difference": -0.463, "mean_absolute_difference_as_percent_of_the_mean_size": 15.0, "mean_absolute_difference_in_changes_between_members_as_percent_of_their_mean_size": 17.0}}}, {"quantity": "the barrier to uniform reversal by the layered hexagonal structure, in meV per formula unit", "methods_and_checks": ["DFT, from structures that the learned potential PET-MAD proposed. Each semilocal functional has its own relaxations, and any other method is a single point on those of r²SCAN+rVV10. A barrier is its top over the starting state, so it leaves out the larger climb from any lower structure on the way. Barriers have no measured values. The nearest checks against measurements follow, for r²SCAN+rVV10. The steepest slope of a uniform reversal's energy against its polarisation, in stress-free cells, against alloy films' coercive fields: 4.0 times as large on 9 values (mark 50%). This missed our marks. In clamped AlScN it's 6 times. Films switch by nuclei and moving walls. That slope's relative changes, against those of coercive fields: the changes are 39% off; 12 of 14 go the right way. This met our marks."], "members": [{"member": "n = 0 (Al32Sc16N48)", "r²SCAN+rVV10": 81.8, "r²SCAN": 91.2, "PBEsol": 52.7, "LDA": 46.0, "HSE06": 80.3}, {"member": "n = 1 (Al28Sc16Si3N48)", "r²SCAN+rVV10": 112.9, "r²SCAN": 123.4, "PBEsol": 77.7, "LDA": 69.8, "HSE06": 112.7}, {"member": "n = 2 (Al24Sc16Si6N48)", "r²SCAN+rVV10": 126.5, "r²SCAN": 137.1, "PBEsol": 87.4, "LDA": 79.1, "HSE06": 124.8}, {"member": "n = 3 (Al20Sc16Si9N48)", "note": "No value, as the reversed state had 1 of its 24 columns turn back."}], "agreement": {"margin": 2.0, "all methods": {"on_each_member's_sign": {"agree": 3, "disagree": 0}, "on_each_pair's_order": {"agree": 3, "disagree": 0}}, "r²SCAN against r²SCAN+rVV10": {"on_each_member's_sign": {"agree": 3, "disagree": 0}, "on_each_pair's_order": {"agree": 3, "disagree": 0}, "mean_difference": 10.2, "mean_absolute_difference_as_percent_of_the_mean_size": 9.5, "mean_absolute_difference_in_changes_between_members_as_percent_of_their_mean_size": 2.7}, "PBEsol against r²SCAN+rVV10": {"on_each_member's_sign": {"agree": 3, "disagree": 0}, "on_each_pair's_order": {"agree": 3, "disagree": 0}, "mean_difference": -34.5, "mean_absolute_difference_as_percent_of_the_mean_size": 32.2, "mean_absolute_difference_in_changes_between_members_as_percent_of_their_mean_size": 22.4}, "LDA against r²SCAN+rVV10": {"on_each_member's_sign": {"agree": 3, "disagree": 0}, "on_each_pair's_order": {"agree": 3, "disagree": 0}, "mean_difference": -42.1, "mean_absolute_difference_as_percent_of_the_mean_size": 39.3, "mean_absolute_difference_in_changes_between_members_as_percent_of_their_mean_size": 26.0}, "HSE06 against r²SCAN+rVV10": {"on_each_member's_sign": {"agree": 3, "disagree": 0}, "on_each_pair's_order": {"agree": 3, "disagree": 0}, "mean_difference": -1.13, "mean_absolute_difference_as_percent_of_the_mean_size": 1.1, "mean_absolute_difference_in_changes_between_members_as_percent_of_their_mean_size": 3.4}}}, {"quantity": "the barrier on the lowest free path found, in meV per formula unit", "methods_and_checks": ["DFT, from structures that the learned potential PET-MAD proposed. Each semilocal functional has its own relaxations, and any other method is a single point on those of r²SCAN+rVV10. A barrier is its top over the starting state, so it leaves out the larger climb from any lower structure on the way. On a free path the rows of atoms needn't reverse in step, so its barrier depends on the cell's size. The main method is r²SCAN+rVV10. The other methods have only the saddle that is highest in the main one. Barriers have no measured values. The nearest checks against measurements follow, for r²SCAN+rVV10. The steepest slope of a uniform reversal's energy against its polarisation, in stress-free cells, against alloy films' coercive fields: 4.0 times as large on 9 values (mark 50%). This missed our marks. In clamped AlScN it's 6 times. Films switch by nuclei and moving walls. That slope's relative changes, against those of coercive fields: the changes are 39% off; 12 of 14 go the right way. This met our marks."], "members": [{"member": "n = 0 (Al32Sc16N48)", "r²SCAN+rVV10": 60.0, "r²SCAN": 58.1, "PBEsol": 56.9, "HSE06": 56.9}, {"member": "n = 1 (Al28Sc16Si3N48)", "r²SCAN+rVV10": 64.5, "r²SCAN": 66.0, "PBEsol": 55.9, "LDA": 52.8, "HSE06": 63.9}, {"member": "n = 2 (Al24Sc16Si6N48)", "r²SCAN+rVV10": 42.3, "r²SCAN": 42.3, "PBEsol": 36.3, "LDA": 34.6, "HSE06": 39.4}, {"member": "n = 3 (Al20Sc16Si9N48)", "note": "No value, for a reason that its own record gives."}]}, {"quantity": "the polarisation that reverses by the layered hexagonal structure, in μC/cm²", "methods_and_checks": ["DFT, from structures that the learned potential PET-MAD proposed. Each semilocal functional has its own relaxations, and any other method is a single point on those of r²SCAN+rVV10. The nearest checks against measurements follow, for r²SCAN+rVV10. The polarisation, against the remanent one of AlScN, AlBN, AlYN, AlGdN, GaScN and ZnMgO films: 7% off on 15 values (mark 10%); the changes are 37% off; 6 of 6 go the right way. This met our marks."], "members": [{"member": "n = 0 (Al32Sc16N48)", "r²SCAN+rVV10": 110.5, "r²SCAN": 111.3, "PBEsol": 108.4, "LDA": 108.6}, {"member": "n = 1 (Al28Sc16Si3N48)", "r²SCAN+rVV10": 112.0, "r²SCAN": 112.7, "PBEsol": 110.5, "LDA": 110.9}, {"member": "n = 2 (Al24Sc16Si6N48)", "r²SCAN+rVV10": 109.9, "r²SCAN": 110.6, "PBEsol": 108.2, "LDA": 108.6}, {"member": "n = 3 (Al20Sc16Si9N48)", "note": "No value, as the reversed state had 1 of its 24 columns turn back."}], "agreement": {"margin": 0.3, "all methods": {"on_each_member's_sign": {"agree": 3, "disagree": 0}, "on_each_pair's_order": {"agree": 2, "disagree": 0, "too_close_to_tell": 1}}, "r²SCAN against r²SCAN+rVV10": {"on_each_member's_sign": {"agree": 3, "disagree": 0}, "on_each_pair's_order": {"agree": 3, "disagree": 0}, "mean_difference": 0.733, "mean_absolute_difference_as_percent_of_the_mean_size": 0.7, "mean_absolute_difference_in_changes_between_members_as_percent_of_their_mean_size": 4.8}, "PBEsol against r²SCAN+rVV10": {"on_each_member's_sign": {"agree": 3, "disagree": 0}, "on_each_pair's_order": {"agree": 2, "disagree": 0, "too_close_to_tell": 1}, "mean_difference": -1.77, "mean_absolute_difference_as_percent_of_the_mean_size": 1.6, "mean_absolute_difference_in_changes_between_members_as_percent_of_their_mean_size": 28.6}, "LDA against r²SCAN+rVV10": {"on_each_member's_sign": {"agree": 3, "disagree": 0}, "on_each_pair's_order": {"agree": 2, "disagree": 0, "too_close_to_tell": 1}, "mean_difference": -1.43, "mean_absolute_difference_as_percent_of_the_mean_size": 1.3, "mean_absolute_difference_in_changes_between_members_as_percent_of_their_mean_size": 38.1}}}]}